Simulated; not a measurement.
{"formula": "Ba3Zn3Al", "space_group": "C2/m", "property": "relaxed structure and formation energy", "method": {"name": "r²SCAN", "program": "dft", "known_error": "On alloys and other crystals with few anions or none in our tests, it missed measured formation enthalpies by 0.05 eV per atom and volumes by 1.5% on average. Its competing phases and elements may have used any of our builds. Put on one zero, their energies agreed within 0.13 meV per atom in nine of ten, but about one magnetic run in fifty ended in another state."}, "notes": ["DFT took every step of the relaxation. No distortion of lower symmetry was looked for, except any that an order of spins or orbitals brings, so the crystal may be unstable against one.", "The hull is built from a list of measured and predicted phases of these elements, in the same method. Most of those were relaxed by a learned potential and then loosely by DFT, which in a few left the potential's cell as it was.", "The states at the Fermi level are averaged over about 0.1 eV.", "A label such as Ba1 counts that element's sites, in the structure's order.", "The formation energy is relative to bcc Ba, hcp Zn and fcc Al."], "caution": "Some of these results are doubtful; see the notes after them.", "values": {"formation_energy_eV_per_atom": -0.189, "energy_above_hull_meV_per_atom": 42, "cohesive_energy_eV_per_atom": 2.21, "band_gap_eV": 0.0, "states_at_fermi_level_per_eV_per_atom": 0.74, "unenhanced_sommerfeld_coefficient_mJ_per_K2_per_mol_of_atoms": 1.75, "density_g_per_cm3": 4.68, "volume_Å3_per_atom": 32.18, "magnetic_order": "none", "dimensions_of_bonding": 3, "is_polar": false, "nearest_neighbours_Å": {"Zn–Al": 2.66, "Zn–Zn": 2.66, "Ba–Zn": 3.36}, "neighbours": {"Ba1": "7 Zn at 3.39 to 3.88 Å, 4 Al (2 at 3.50, 1 at 3.58 and 1 at 3.61 Å) and 3 Ba (1 at 3.81 and 2 at 4.11 Å)", "Ba2": "7 Zn at 3.36 to 3.81 Å and 3 Ba (1 at 4.13 and 2 at 4.24 Å)", "Ba3": "6 Zn at 3.39 to 3.76 Å, 2 Al at 3.61 Å and 4 Ba (2 at 4.11 and 2 at 4.24 Å)", "Zn1": "3 Al (2 at 2.66 and 1 at 2.82 Å), 6 Ba (4 at 3.39 to 3.42 and 2 at 3.88 Å) and 2 Zn at 3.61 Å", "Zn2": "2 Zn at 2.66 and 2.84 Å (126° apart) and 7 Ba at 3.36 to 3.81 Å", "Zn3": "1 Al at 2.66 Å, 1 Zn at 2.66 Å (Al–Zn–Zn 129°) and 7 Ba at 3.39 to 3.76 Å", "Al": "4 Zn (3 at 2.66 and 1 at 2.82 Å) and 6 Ba (2 at 3.50, 1 at 3.58 and 3 at 3.61 Å)"}, "lowest_mixture_of_other_formulas": [{"formula": "Ba2Zn3", "space_group": "Immm", "share_of_atoms": 0.679, "formation_energy_eV_per_atom": -0.215, "structure_is_from": "Alexandria"}, {"formula": "Ba4Al5", "space_group": "P6_3/mmc", "share_of_atoms": 0.257, "formation_energy_eV_per_atom": -0.292, "structure_is_from": "the Materials Project"}, {"formula": "Ba2Zn", "space_group": "I4/mmm", "share_of_atoms": 0.064, "formation_energy_eV_per_atom": -0.149, "structure_is_from": "the Materials Project"}], "energy_above_that_mixture_meV_per_atom": 42}, "structure": {"cell": {"a": 12.361, "b": 4.761, "c": 16.354, "beta": 110.57}, "sites": [["Ba", "4i", 0.0338, 0, 0.3949], ["Ba", "4i", 0.0991, 0, 0.9214], ["Ba", "4i", 0.2714, 0, 0.238], ["Zn", "4i", 0.3275, 0, 0.4582], ["Zn", "4i", 0.4064, 0, 0.9191], ["Zn", "4i", 0.4242, 0, 0.7615], ["Al", "4i", 0.2584, 0, 0.6052]], "relaxed_in": "r²SCAN", "before_relaxation": {"source": "a guess, made by putting other elements into a known structure and scaling its cell", "space_group": "C2/m", "cell": {"a": 12.097, "b": 4.85, "c": 16.443, "beta": 110.63}, "sites": [["Ba", "4i", 0.035, 0, 0.389], ["Ba", "4i", 0.1042, 0, 0.921], ["Ba", "4i", 0.2587, 0, 0.235], ["Zn", "4i", 0.3592, 0, 0.46], ["Zn", "4i", 0.4053, 0, 0.9203], ["Zn", "4i", 0.4372, 0, 0.7616], ["Al", "4i", 0.2537, 0, 0.599]]}}, "notes_on_the_results": {"notes": ["Started from a learned potential's guess instead, DFT relaxes the crystal into another form, which isn't clearly lower.", "Another structure of this formula, one from Alexandria in space group Cmcm, lies 19 meV per atom below the crystal. That structure has a formation energy of −0.208 eV per atom and 31.2 Å³ per atom, and is listed with 14 atoms in its primitive cell. On its own mesh of k-points, that structure's gap is zero in r²SCAN.", "No lower state came from starting with parallel spins."]}, "run_times": {"relaxation_and_ground_state": ["The learned potential PET-MAD, first guess at the structure, which DFT may not use (14 atoms): 16 s on 4 vCPUs (AMD EPYC).", "r²SCAN single point, 2 runs (14 atoms, spin-polarised): 42 s (24 k-points) and 72 s (25 k-points) on 4 vCPUs (Intel Xeon).", "r²SCAN single point, 15 runs: from 8 s (14 atoms, 108 k-points, light settings) to 52 s (28 atoms, 60 k-points, spin-polarised, light settings) on 16 vCPUs, summing to 5.8 min.", "r²SCAN relaxation, 3 runs (14 atoms): from 26 s (108 k-points, 8 steps) to 61 s (98 k-points, spin-polarised, 6 steps) on 16 vCPUs, summing to 1.9 min.", "r²SCAN single point with band energies (14 atoms, 120 k-points, bands at 168 k-points): 30 s on 16 vCPUs (AMD EPYC).", "Together these used 2.3 vCPU-hours."]}}